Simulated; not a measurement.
{"formula": "ZnP2", "space_group": "P4_32_12", "property": "Seebeck coefficient against doping and temperature", "of": {"carriers": "electrons"}, "method": {"name": "Boltzmann equation at a constant relaxation time, on HSE06's bands with spin–orbit coupling, as our own script fitted them to its levels and r²SCAN's", "program": "The DFT code and BoltzTraP2 26.3.1", "known_error": "In our only tests with gaps over 1 eV in r²SCAN, on three oxides and TiCoSb, whose gaps reach 2.2 eV, it fell short of all 14 measured coefficients, typically by a third. Our checks add no k-points between the lines that a note describes, so a value can occasionally be off by several times what they show, above all where many bands cross near an edge, as in a supercell."}, "notes": ["Each mass is that of one parabolic band with as many electrons and the same conductivity or Seebeck coefficient.", "The values without an axis are for grains of all orientations side by side.", "While one sign of carrier conducts, the coefficient depends on how the relaxation time changes with energy, and not on its length. The second set of values has scattering in proportion to the density of states, which in doped crystals missed measurements by more, nearly always falling short, and sometimes had the wrong sign.", "Doping only moves the Fermi level in the static crystal's bands, which is crude at 10²¹ per cm³. Phonon drag and polarons are left out, and whether the crystal can be so doped or so heated isn't calculated.", "The remaining notes are on the crystal's structure and ground state.", "The gap in r²SCAN is typically 20 to 30% too narrow, by our tests."], "caution": "Some of these results are doubtful; see the notes after them.", "values": {"net_doping_per_cm3": [1e+18, 1e+19, 1e+20, 1e+21], "seebeck_coefficient_microvolt_per_K": {"300 K": [-535, -337, -146, -31], "600 K": [-610, -412, -218, -76], "900 K": [-663, -465, -271, -115]}, "seebeck_coefficient_with_scattering_by_density_of_states_microvolt_per_K": {"300 K": [-516, -318, -125, -14], "600 K": [-575, -376, -179, -42], "900 K": [-617, -419, -222, -73]}, "seebeck_coefficient_by_axis_microvolt_per_K": {"a": {"300 K": [-538, -340, -149, -41], "600 K": [-619, -422, -228, -86], "900 K": [-677, -479, -284, -124]}, "c": {"300 K": [-529, -331, null, null], "600 K": [null, null, null, null], "900 K": [null, null, null, null]}}, "conductivity_over_relaxation_time_1e18_per_ohm_m_s": {"300 K": [0.032, 0.32, 3.1, 21], "600 K": [0.029, 0.29, 2.8, 21], "900 K": [0.026, 0.26, 2.6, 21]}, "conductivity_over_relaxation_time_by_axis_1e18_per_ohm_m_s": {"a": {"300 K": [0.031, 0.31, 3.0, 26], "600 K": [0.029, 0.29, 2.9, 26], "900 K": [0.028, 0.28, 2.8, 26]}, "c": {"300 K": [0.033, 0.33, null, null], "600 K": [null, null, null, null], "900 K": [null, null, null, null]}}, "fermi_level_above_the_conduction_band_bottom_eV": {"300 K": [-0.1, -0.04, 0.04, 0.24], "600 K": [-0.25, -0.13, 0.0, 0.23], "900 K": [-0.42, -0.24, -0.06, 0.22]}, "conductivity_mass_in_electron_masses": {"300 K": [0.89, 0.89, 0.92, 1.3], "600 K": [0.98, 0.98, 1.0, 1.3], "900 K": [1.1, 1.1, 1.1, 1.3]}, "seebeck_mass_in_electron_masses": {"300 K": [1.4, 1.4, 1.3, 1.0], "600 K": [1.2, 1.2, 1.2, 1.3], "900 K": [1.2, 1.2, 1.2, 1.4]}, "highest_power_factor_over_relaxation_time_1e10_W_per_m_K2_s": {"300 K": 6.6, "600 K": 15, "900 K": 28}, "doping_at_that_power_factor_per_cm3": {"300 K": 8e+19, "600 K": 2e+20, "900 K": 1e+21}, "seebeck_coefficient_at_that_power_factor_microvolt_per_K": {"300 K": -161, "600 K": -158, "900 K": -115}, "gap_of_these_bands_eV": 2.14}, "structure": {"cell": {"a": 5.059, "c": 18.432}, "sites": [["Zn", "8b", 0.1374, 0.3457, 0.1991], ["P", "8b", 0.0087, 0.0178, 0.374], ["P", "8b", 0.1808, 0.6967, 0.441]], "relaxed_in": "r²SCAN", "starting_structure": "a measured one from the Crystallography Open Database"}, "ground_state": {"method": "r²SCAN", "program": "dft", "energy_above_hull_meV_per_atom": 0, "magnetic_order": "none"}, "notes_on_the_results": {"notes": ["The bands are r²SCAN's, corrected by a fit to HSE06's own levels at 36 k-points. Near the edges the fit misses a point that is left out of it by about 3 meV, on average.", "The bands have a gap of 2.14 eV, against a gap of 1.63 eV in r²SCAN with spin–orbit coupling.", "The sums count the calculated bands' states within 1.2 eV of the band edges, with BoltzTraP2's limit on the Fermi function's argument (fd._FD_XMAX) set to 60. For the second set, our script finds the mean squared velocity at each energy in bins of 0.005 meV, on up to eight randomly shifted k-meshes.", "BoltzTraP2 interpolated the bands from 873 k-points that symmetry leaves distinct, and misses further points near the edges by about 1 meV. The crystal's lattice planes lie up to 18.4 Å apart, so each k-point near a band edge was put on a line of 16 across the zone, at right angles to those planes. As a check, the sums were repeated with lines of half as many, and with a Fourier series that is smoother from one line to the next, each time with other random shifts. That changes the given tables of Seebeck coefficients and conductivities by 4% or less, with a coefficient's size taken as at least 86 μV/K and at most 500. Any that it changes by over 5%, or doesn't give, is null, as is an axis's coefficient wherever its conductivity is. So is any mass or power factor that rests on one, or itself changes by over 10%, or whose best doping isn't settled.", "The highest power factor is sought among the dopings of 10¹⁷ to 10²¹ per cm³ that give the coefficient the carriers' own sign, and leave the Fermi level within 0.5 eV of the gap. At 900 K it is still rising at one of those limits."]}, "run_times": {"this_property": ["r²SCAN+SOC single point with band energies, 15 runs (24 atoms, 32 k-points): from 22 s (bands at 10 k-points) to 4.0 min (bands at 82 k-points) on 16 vCPUs, summing to 34 min.", "Gaussian-process model of a hybrid's correction to the bands, 3 runs: 1 to 2 s each on 4 vCPUs (Intel Xeon), summing to 5 s.", "HSE06+SOC single point with band energies, 5 runs (24 atoms, 16 k-points, bands at 6 k-points, light settings): 2.5 to 4.5 min each on 32 vCPUs (AMD EPYC), summing to 19 min.", "BoltzTraP2, band interpolation and Boltzmann transport, 3 runs (24 atoms, 42 bands): from 28 s (485 irreducible k-points) to 60 s (873 irreducible k-points) on 4 vCPUs (AMD EPYC), summing to 2.4 min.", "Together these used 19 vCPU-hours."]}}